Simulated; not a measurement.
{"formula": "Cs2UO2(P2O7)", "space_group": "Pmmn", "property": "point defect", "of": {"defect": "interstitial Cs"}, "method": {"name": "DD-RSH-CAM supercell at one k-point, with the atoms held where r²SCAN left them after a search in PBEsol, and corrected for its size", "program": "VASP 6.6.1, with our DFT code for the band gap and the permittivities, and pydefect 0.10.1 for the correction"}, "notes": ["Charges from +1 to −1 were calculated, in a supercell of 112 atoms whose images lie 12.4 Å apart. There, at one mean-value k-point, away from Γ, VASP relaxed seven defect structures with PBEsol, and then, with r²SCAN, the best at each charge that the defect held. A relaxation stops, often at its first step in the second functional, once it is predicted to gain under 4 meV more in the first or 8 meV in the second, and that gain is counted. One that runs out of steps may have up to 50 meV left. The size correction (after Kumagai and Oba) uses a static permittivity of 5.4 to 9.0 by axis.", "Only its likeliest places were calculated, so a lower one may have been missed.", "The remaining notes are on the crystal's structure and ground state.", "Where empty 5f levels set the gap, that in r²SCAN can be far narrower than a hybrid functional's, and we haven't tested it against measurement.", "With spin–orbit coupling a gap in r²SCAN is usually too narrow, so it needn't be nearer the real one than the gap without."], "caution": "Some of these results are doubtful; see the notes after them.", "structure": {"origin_choice": 2, "cell": {"a": 12.691, "b": 12.835, "c": 6.192}, "sites": [["Cs", "4e", 0.25, 0.0737, 0.4832], ["Cs", "4f", 0.5719, 0.25, 0.4926], ["U", "4c", 0, 0, 0], ["P", "4e", 0.25, 0.6328, 0.9938], ["P", "4f", 0.1313, 0.25, 0.9879], ["O", "2a", 0.25, 0.25, 0.0862], ["O", "2b", 0.25, 0.75, 0.0909], ["O", "4e", 0.25, 0.6331, 0.754], ["O", "4f", 0.1325, 0.25, 0.7483], ["O", "8g", 0.0453, 0.0118, 0.7274], ["O", "8g", 0.0811, 0.1535, 0.0942], ["O", "8g", 0.1515, 0.5849, 0.1004]], "relaxed_in": "r²SCAN", "starting_structure": "a calculated one from the Materials Project"}, "values": {"stable_charges": null, "transition_levels": null}, "ground_state": {"method": "r²SCAN", "program": "our DFT code", "energy_above_hull_meV_per_atom": 0, "magnetic_order": "none"}, "notes_on_the_results": {"notes": ["VASP then ran DD-RSH-CAM on four of the defect's structures and on the perfect cell, with the atoms held. Those are the states that were stable in r²SCAN or might become so, and the hybrid hasn't tested any other charge. The valence-band top is the perfect cell's highest level, moved by r²SCAN's step from its k-point to the true top, and the gap of 7.7 eV is DD-RSH-CAM's by our DFT code. These values leave out spin–orbit coupling, which narrows the ground state's gap by 0.21 eV. DD-RSH-CAM's share of exact exchange falls from 100% at short range to 36% at long range, which is the inverse of the crystal's electronic permittivity, and is half way between at 0.4 Å. Where a band edge is made of f levels, DD-RSH-CAM's gap can be far too wide. In our tests of CeO₂ and ThO₂, whose f shells are empty, it is 5.0 and 7.3 eV, where HSE06 gives 3.6 and 6.1.", "Its levels in DD-RSH-CAM aren't settled, since not every run finished soundly.", "Counting from the valence-band top, the study from r²SCAN's energies, in HSE06's gap of 4.4 eV, has (+1/0) at 3.01 eV. That puts (+1/0) 1.34 eV below HSE06's conduction-band bottom. That study's energy at a charge of 0 isn't plain r²SCAN's, whose self-interaction tends to spread a carrier. The trapped electron's energy is taken from its orbital, as calculated in the same structure without that carrier.", "These further numbers aren't settled. By DD-RSH-CAM's own states, at +1 and 0, (+1/0) lies 2.93 eV below the conduction-band bottom.", "The remaining notes are on the crystal's structure and ground state.", "The ground state's band edges weren't searched for again with spin–orbit coupling, so its gap with that may be too wide."], "on_the_method": {"known_error": "This sort of defect wasn't checked systematically, but donors' levels deeper than 0.1 eV were 0.4 eV from measured ones on average, and anion vacancies' 0.2 eV."}}, "run_times": {"this_property": ["Our DFT code, r²SCAN DFPT permittivity and Born charges with their ground state (56 atoms, 24 k-points, 96-point k-mesh for the field's response in a reduced basis): 27 min on 16 vCPUs (Intel Xeon).", "Our DFT code, RPA@r²SCAN dielectric matrix at one q-point with its ground state (56 atoms, 2 k-points, 4,208 empty bands, 100 eV screening cutoff): 16 min on 16 vCPUs (Intel Xeon).", "Our DFT code, DD-RSH-CAM single point (56 atoms, 6 k-points): 5.7 min on 32 vCPUs (Intel Xeon).", "Our DFT code, DD-RSH-CAM's screened stand-in single point with band energies (56 atoms, 6 k-points, bands at 1 k-point): 6.0 min on 32 vCPUs (Intel Xeon).", "Our DFT code, r²SCAN single point (56 atoms, 12 k-points): 32 s on 4 vCPUs (AMD EPYC).", "Our DFT code, HSE06 single point with band energies (56 atoms, 6 k-points, bands at 1 k-point): 3.2 min on 32 vCPUs (AMD EPYC).", "Our DFT code, r²SCAN single point with band energies (56 atoms, 45 k-points, bands at 4 k-points): 20 s on 16 vCPUs (AMD EPYC).", "Our DFT code, r²SCAN DFPT Γ-point phonons, permittivity and Born charges with their ground state (56 atoms, 24 k-points, 96-point k-mesh for the field's response in a reduced basis): 73 min on 32 vCPUs (AMD EPYC).", "pydefect, finite-size charge corrections, 13 runs: 2 to 4 s each on 4 vCPUs (AMD EPYC), summing to 38 s.", "Its runs, timed or not, include those on the perfect crystal, and the semilocal search for the defect's structures."]}}